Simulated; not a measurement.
{"formula": "KTiVBr6", "space_group": "C2/c", "property": "magnetic ground state among collinear orders", "method": {"name": "r²SCAN+U+rVV10 (U = 1.4 eV on Ti and 1 eV on V)", "program": "dft", "known_error": "On oxides and halides with a U in our tests, it told rightly whether a magnet has a net moment or is an antiferromagnet in 158 of 184, missed measured ordered moments by 0.3 μB on average, and gave an order to 10 of 11 that really have none. Its competing phases and elements may have used any of our builds. Put on one zero, their energies agreed within 0.13 meV per atom in nine of ten, but about one magnetic run in fifty ended in another state."}, "notes": ["The moments are spins alone, and a site's is that within a sphere whose radius is about 0.4 of its atom's shortest bond.", "The crystal's structure is within 0.1 Å of space group P-31c.", "In our tests on five chlorides and bromides, the gap in r²SCAN with a U was up to 1.5 eV too narrow.", "With a U, an order of the d orbitals can distort a crystal far more than it really does."], "caution": "Some of these results are doubtful; see the notes after them.", "values": {"magnetic_order": "ferromagnetic", "kind_of_order_is_decided_in_this_method": false, "net_moment_μB_per_formula_unit": 4.0, "magnetisation_T": 0.17, "site_moments_μB": {"Ti": 0.92, "V": 2.57}, "list_of_orders": [{"order": "spins opposed in none of the Ti–V pairs at 3.90 Å, all at 3.94 Å and all at 7.03 Å", "energy_meV_per_magnetic_atom": 0.0}, {"order": "spins opposed in none of the Ti–V pairs at 3.90 Å, all at 3.94 Å and none at 7.03 Å", "energy_meV_per_magnetic_atom": 0.0}, {"order": "spins opposed in none of the Ti–V pairs at 3.90 Å, all at 3.94 Å and half at 7.03 Å", "energy_meV_per_magnetic_atom": 0.0}, {"order": "parallel spins", "energy_meV_per_magnetic_atom": 0}, {"order": "spins opposed in all of the Ti–V pairs at 3.90 Å, all at 3.94 Å and none at 7.03 Å", "energy_meV_per_magnetic_atom": 8.2}]}, "structure": {"cell": {"a": 6.782, "b": 11.735, "c": 14.052, "beta": 90.09}, "sites": [["K", "4a", 0, 0, 0], ["Ti", "4e", 0, 0.3335, 0.25], ["V", "4e", 0, 0.6689, 0.25], ["Br", "8f", 0.1325, 0.4988, 0.3558], ["Br", "8f", 0.1796, 0.186, 0.356], ["Br", "8f", 0.1876, 0.183, 0.8577]], "relaxed_in": "r²SCAN+U+rVV10 (U = 1.4 eV on Ti and 1 eV on V)", "starting_structure": "a calculated one from the Alexandria database"}, "ground_state": {"method": "r²SCAN+U+rVV10", "program": "dft", "energy_above_hull_meV_per_atom": 22}, "notes_on_the_results": {"notes": ["By their coarse meshes of k-points, the list's energies can be several meV off.", "The crystal's relaxation began in space group P-31c with 18 atoms in the primitive cell, and didn't keep that symmetry.", "The magnetic order is undecided, since the lowest states are too close to rank with confidence. One of them has opposed spins and no net moment, and the values are for another.", "This is the lowest state found from 21 collinear starts. The list's distances and energies, per Ti or V atom, are from rougher runs with fewer k-points, on the structure relaxed from parallel spins. In the rougher runs, an opposed order at 0.0 meV per Ti or V atom has a gap in r²SCAN+U+rVV10 that is 0.07 eV wider than parallel spins'. The list leaves out further states, from 0.0 up.", "The electrons with a U may settle in several states, and this is the lowest that a search found in this cell. The orbitals with a U have less symmetry than the starting structure, and the atoms were free to follow."]}}